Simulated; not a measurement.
{"formula": "Ra3Np2N6", "space_group": "I4/mmm", "property": "magnetic ground state among collinear orders", "method": {"name": "r²SCAN", "program": "dft", "known_error": "On compounds of Ce, Yb and the actinides in our tests, it told rightly whether a magnet has a net moment or is an antiferromagnet in 29 of 41, and gave moments to 30 of 43 that have no magnetic order."}, "notes": ["The moments are spins alone, and a site's is that within a sphere whose radius is about 0.4 of its atom's shortest bond.", "A label such as N1 counts that element's sites, in the structure's order.", "The values with spin–orbit coupling rest on a further run, with no atom moved and the spins started along c. All the others leave it out. A small change in an actinide's spin doesn't show that the coupling matters little.", "Nearly all the compounds of Ra from which the hull is built are copies of like elements' compounds, so a missing competing phase is likelier than usual.", "A partly filled 5f shell has several states in r²SCAN, and a calculation can end in one that is up to 0.1 eV per atom above the lowest, with another gap and another ranking of the magnetic orders. In our tests, r²SCAN's volumes for metals with moments on uranium, plutonium or americium ran from 6% too small to 15% too large.", "The moments on neptunium are the spins alone, without the orbital moment, which opposes the spin and is usually as large or larger. The real moments on neptunium, and their order, may be quite different, and in many such metals they vanish.", "The fillings of the 5f orbitals in these states weren't compared, so some of the difference between them may not be a coupling of the spins.", "DFT can miss strong correlation in the 5f bands of neptunium, so the real states at the Fermi level may be quite different.", "r²SCAN can give a metal moments that are too large, or that the real one lacks, and can choose the wrong order."], "caution": "Some of these results are doubtful; see the notes after them.", "values": {"magnetic_order": "antiferromagnetic", "kind_of_order_is_decided_in_this_method": true, "net_moment_μB_per_formula_unit": 0.0, "site_moments_μB": {"Np": [1.27, -1.27], "N1": [0.08, -0.08]}, "with_spin_orbit": {"sizes_of_spin_moments_μB": {"Np": 1.19}}, "without_it_on_the_same_k_points": {"sizes_of_spin_moments_μB": {"Np": 1.26}}, "list_of_orders": [{"order": "the ground state's order (spins opposed in all of the Np–Np pairs at 4.33 Å, none at 4.52 Å and half at 7.67 Å)", "energy_meV_per_magnetic_atom": -18.1}, {"order": "spins opposed in none of the Np–Np pairs at 4.33 Å, none at 4.52 Å and all at 7.67 Å", "energy_meV_per_magnetic_atom": -1.0}, {"order": "spins opposed in half of the Np–Np pairs at 4.33 Å, none at 4.52 Å and half at 7.67 Å", "energy_meV_per_magnetic_atom": -0.9}, {"order": "parallel spins", "energy_meV_per_magnetic_atom": 0}]}, "structure": {"cell": {"a": 4.335, "c": 23.081}, "sites": [["Ra", "2a", 0, 0, 0], ["Ra", "4e", 0, 0, 0.1865], ["Np", "4e", 0, 0, 0.4024], ["N", "4e", 0, 0, 0.3167], ["N", "8g", 0, 0.5, 0.091]], "relaxed_in": "r²SCAN", "starting_structure": "a guess, made by putting other elements into another crystal's structure, with its cell estimated from like compounds, by learned potentials and a fit to DFT's volumes"}, "ground_state": {"method": "r²SCAN", "program": "dft", "energy_above_hull_meV_per_atom": 36}, "notes_on_the_results": {"notes": ["By their coarse meshes of k-points, the list's energies can be several meV off.", "Spins are opposed in all of the Np–Np pairs at 4.34 Å and in none at 4.51 Å. The spins form alternating (110) layers, 3.1 Å apart. The pairs that N bridges at over 140° are Np–N–Np at 4.34 Å (172°), all opposed.", "This is the lowest state found from 13 collinear starts. The list's distances and energies, per Np, are from rougher runs with fewer k-points, on the structure relaxed from parallel spins. With the two compared states relaxed and with the full k-points, this state lies 20 meV per Np below parallel spins. The list leaves out further states, from +3.6 up."]}}